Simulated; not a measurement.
{"material": "Pd₃Bi", "family": "compounds of solder joints and wire bonds", "design": {"compound": "Pd3Bi", "pad": "Pd", "solder": "Bi"}, "formula": "Pd3Bi", "started_from": "a structure of the plain compound from a list of calculated crystals, which a learned potential may have relaxed", "space_group_of_that_start": "Pmma", "method": "r²SCAN, at 0 K, with the cell and atoms relaxed and without spin–orbit coupling", "check_against_measurements": {"summary": "For plain compounds the change of volume passed its check against diffraction, where differences between two missed by 1.6 percentage points (root mean square, 106 crystals), or 2.1 for those of Fe and Co (19). Differences in the heat missed calorimetry's by 11 kJ for each mole of atoms on 44 crystals, and by 9 on 8 of Fe and Co. Young's modulus was compared with measurements on 15, one of them calculated in another structure, while Fe₃Al, tried later, gave no value. The energy above rivals is unchecked.", "properties": {"change of volume": {"bar": "met", "least_change_taken_as_resolved": "2.2 percentage points"}, "heat of reaction": {"bar": "missed, with an error in a change of 11 kJ for each mole of atoms, against a bar of 8 and 27 for predicting no change", "least_change_taken_as_resolved": "11.1 kJ/mol of atoms"}, "Young's modulus": {"bar": "missed, with an error in a ratio of a factor of 1.33, against a bar of 1.22 and 1.58 for predicting no change", "least_change_taken_as_resolved": "34%"}}}, "warnings": "The compound is in the lowest of the ordered structures that were tried, which isn't always the one that is known, and it may form only when hot or under pressure. Most measured compounds of Cu, Ni, Fe and Co give out more heat than is calculated, so a positive heat needn't mean that one doesn't form. The rivals are the elements and a list of binary compounds, calculated in the same way, with no solid solutions or ternary compounds. Phonons aren't tested.", "volume_change_on_forming_from_the_solid_elements_percent": -15.35, "heat_of_formation_kJ_per_mole_of_atoms": -24.14, "energy_above_its_rivals_kJ_per_mole_of_atoms": -1.64, "rivals_lowest_mixture_by_shares_of_the_atoms": {"Pd": 0.125, "Pd5Bi2": 0.875}, "largest_move_of_an_atom_on_relaxing_angstrom": 0.04, "largest_strain_of_the_cells_shape_percent": 0.3, "passes_the_test_of_stability": true, "test_of_stability": "On relaxing, no atom moves by over 0.6 Å and the cell's shape strains by at most 12%. The crystal also lies at most 5 kJ for each mole of atoms above its rivals, or, if the compound without additives already lies above its own rivals, at most 5 kJ more than that.", "volume_cubic_angstrom_per_atom": 17.275, "density_g_per_cm3": 12.694, "structure_before_relaxing": {"cell_angstrom": [[9.5472, 0.0, 0.0], [0.0, 5.8581, 0.0], [0.0, 0.0, 5.0846]], "symbols": ["Bi", "Bi", "Bi", "Bi", "Pd", "Pd", "Pd", "Pd", "Pd", "Pd", "Pd", "Pd", "Pd", "Pd", "Pd", "Pd"], "fractional_positions": [[0.75, 0.5, 0.14326], [0.25, 0.5, 0.85674], [0.5, 0.0, 0.5], [0.0, 0.0, 0.5], [0.75, 0.25076, 0.65378], [0.75, 0.74924, 0.65378], [0.25, 0.25076, 0.34622], [0.25, 0.74924, 0.34622], [0.0, 0.5, 0.5], [0.5, 0.5, 0.5], [0.25, 0.0, 0.86077], [0.75, 0.0, 0.13923], [0.0, 0.74918, 0.0], [0.5, 0.25082, 0.0], [0.0, 0.25082, 0.0], [0.5, 0.74918, 0.0]]}, "structure_after_relaxing": {"cell_angstrom": [[9.487, -0.0, 0.0], [0.0, 5.794, 0.0], [0.0, 0.0, 5.0283]], "symbols": ["Bi", "Bi", "Bi", "Bi", "Pd", "Pd", "Pd", "Pd", "Pd", "Pd", "Pd", "Pd", "Pd", "Pd", "Pd", "Pd"], "fractional_positions": [[0.75, 0.5, 0.14849], [0.25, 0.5, 0.85151], [0.5, -0.0, 0.5], [0.0, -0.0, 0.5], [0.75, 0.25043, 0.65941], [0.75, 0.74957, 0.65941], [0.25, 0.25043, 0.34059], [0.25, 0.74957, 0.34059], [0.0, 0.5, 0.5], [0.5, 0.5, 0.5], [0.25, -0.0, 0.85325], [0.75, 0.0, 0.14675], [0.0, 0.74929, -0.0], [0.5, 0.25071, -0.0], [0.0, 0.25071, -0.0], [0.5, 0.74929, -0.0]]}, "hill_moduli_GPa": {"young": 84.2, "bulk": 137.9, "shear": 30.1}, "elastic_constants_in_the_relaxed_structures_axes_GPa": [[188.9, 109.7, 112.5, 0.0, 0.0, 0.0], [109.7, 192.1, 117.7, 0.0, 0.0, 0.0], [112.5, 117.7, 180.3, 0.0, 0.0, 0.0], [0.0, 0.0, 0.0, 27.6, 0.0, 0.0], [0.0, 0.0, 0.0, 0.0, 23.4, 0.0], [0.0, 0.0, 0.0, 0.0, 0.0, 28.3]], "elasticity": "Voigt order xx, yy, zz, yz, xz, xy, with engineering shears, from stresses under strains of about 1% with the atoms relaxed. The moduli are Hill's means for random grains.", "run_times": ["r²SCAN relaxation of the cell, 2 runs (16 atoms): 110 to 349 s each on 16 vCPUs (AMD EPYC, Intel Xeon).", "r²SCAN relaxation in a strained cell, 9 runs (16 atoms): 77 to 322 s each on 16 vCPUs (AMD EPYC, Intel Xeon).", "r²SCAN bands in the DFT code (16 atoms): 24 s on 16 vCPUs (AMD EPYC)."]}